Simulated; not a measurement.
{"formula": "YPd2Zn", "space_group": "P6_3/mmc", "property": "relaxed structure and formation energy", "method": {"name": "r²SCAN", "program": "dft", "known_error": "On alloys and other crystals with few anions or none in our tests, it missed measured formation enthalpies by 0.05 eV per atom and volumes by 1.5% on average. Its competing phases and elements may have used one too. Put on one zero, their energies agreed within 0.13 meV per atom in nine of ten, but about one magnetic run in fifty ended in another state."}, "notes": ["A learned potential took the relaxation's first steps, and DFT finished it. No distortion of lower symmetry was looked for, except any that an order of spins or orbitals brings, so the crystal may be unstable against one.", "The hull is built from a list of measured and predicted phases of these elements, in the same method. Most of those were relaxed by a learned potential and then loosely by DFT, which in a few left the potential's cell as it was.", "In our tests the cohesive energies of 22 transition metals missed by 0.4 eV per atom on average, and a compound carries its elements' errors in proportion.", "The states at the Fermi level are averaged over about 0.1 eV."], "values": {"formation_energy_eV_per_atom": -0.82, "energy_above_hull_meV_per_atom": 0, "cohesive_energy_eV_per_atom": 4.27, "band_gap_eV": 0.0, "states_at_fermi_level_per_eV_per_atom": 0.43, "unenhanced_sommerfeld_coefficient_mJ_per_K2_per_mol_of_atoms": 1.01, "density_g_per_cm3": 8.24, "volume_Å3_per_atom": 18.49, "magnetic_order": "none", "dimensions_of_bonding": 3, "is_polar": false, "nearest_neighbours_Å": {"Pd–Zn": 2.62, "Y–Pd": 2.94}, "neighbours": {"Y": "8 Pd (6 at 2.94 and 2 at 2.97 Å) and 6 Zn at 3.37 Å", "Pd": "3 Zn at 2.62 Å, 4 Pd (3 at 2.91 and 1 at 3.03 Å) and 4 Y (3 at 2.94 and 1 at 2.97 Å)", "Zn": "6 Pd at 2.62 Å and 6 Y at 3.37 Å"}, "lowest_mixture_of_other_formulas": [{"formula": "Y6Pd13Zn4", "space_group": "Im-3m", "share_of_atoms": 0.719, "formation_energy_eV_per_atom": -0.859, "structure_is_by_analogy": true}, {"formula": "YPd2Zn3", "space_group": "P6/mmm", "share_of_atoms": 0.188, "formation_energy_eV_per_atom": -0.668, "structure_is_by_analogy": true}, {"formula": "YPdZn", "space_group": "Pnma", "share_of_atoms": 0.094, "formation_energy_eV_per_atom": -0.771, "structure_is_from": "the Materials Project"}], "energy_above_that_mixture_meV_per_atom": -5}, "structure": {"cell": {"a": 4.364, "c": 8.972}, "sites": [["Y", "2c", "1/3", "2/3", 0.25], ["Pd", "4f", "1/3", "2/3", 0.581], ["Zn", "2a", 0, 0, 0]], "relaxed_in": "r²SCAN", "before_relaxation": {"source": "a guess, made by putting other elements into another crystal's structure, and relaxing or resizing it with learned potentials", "space_group": "P6_3/mmc", "cell": {"a": 4.358, "c": 8.989}, "sites": [["Y", "2c", "1/3", "2/3", 0.25], ["Pd", "4f", "1/3", "2/3", 0.5824], ["Zn", "2a", 0, 0, 0]]}}, "notes_on_the_results": {"notes": ["The formation energy is relative to hcp Y (ferromagnetic in r²SCAN, unlike the real metal; the moments lower it by about 40 meV per atom), fcc Pd (ferromagnetic in r²SCAN, unlike the real metal; the moments lower it by about 10 meV per atom) and hcp Zn.", "Learned potentials relaxed some other structures of this formula and put them higher, and DFT didn't calculate them. The nearest is in space group Fm-3m, and is estimated to lie about 100 meV per atom higher.", "The relaxed crystal is itself among the listed phases, one built by analogy with a form of LuPd₂Zn.", "No lower state came from starting with parallel or opposed spins."]}, "run_times": {"relaxation_and_ground_state": ["The learned potential PET-MAD, first guess at the structure, which DFT may not use (8 atoms): 12 s on 4 vCPUs (AMD EPYC).", "r²SCAN single point, 8 runs: from 9 s (8 atoms, 81 k-points, spin-polarised) to 25 s (8 atoms, 256 k-points, spin-polarised, light settings) on 4 vCPUs (AMD EPYC), summing to 2.0 min.", "r²SCAN single point, 2 runs (16 atoms, 128 k-points, spin-polarised, light settings): 14 to 16 s each on 16 vCPUs (AMD EPYC).", "r²SCAN relaxation (8 atoms, 405 k-points, 5 steps): 16 s on 4 vCPUs (AMD EPYC).", "r²SCAN single point with band energies (8 atoms, 405 k-points, bands at 147 k-points): 27 s on 4 vCPUs (AMD EPYC).", "Together these used 20 vCPU-minutes."]}}